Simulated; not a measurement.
{"formula": "Sn3N4", "space_group": "Fd-3m", "property": "an insulator's quasiparticle gap, as photoemission measures it", "method": {"name": "G₀W₀, starting from the crystal as relaxed in r²SCAN", "program": "dft", "settings": {"start": "PBE"}, "as_run": ["G₀W₀ from PBE, by the DFT code, on the structure that r²SCAN relaxed in the DFT code, with the screening's full dependence on frequency and without spin–orbit coupling or phonons."], "by_quantity": ["band gap, least direct gap: G₀W₀ from PBE"], "in_general": "One step of many-body perturbation theory corrects a starting functional's band edges for screened exchange and correlation. Excitons, phonons and spin–orbit coupling, which usually lower absorption edges, are left out. Started from r²SCAN it averaged 0.1 eV above 24 simple solids' measured gaps, and started from HSE06 0.3, scattering by 0.2. From r²SCAN, shallow filled d levels left gaps too narrow, by 1.4 eV in CuCl and 0.5 in ZnO, probably partly because our basis is incomplete. The DFT code calculates the quasiparticle levels. Our own scripts extrapolate them in plane waves and k-points, interpolate the corrections onto the crystal's denser bands, and for heavy atoms may estimate spin–orbit coupling from its effect in r²SCAN.", "caveats": ["One step of GW depends on its start. From PBE it usually leaves gaps too narrow, most with shallow filled d levels, or where it more than doubles PBE's gap."]}, "notes": ["G₀W₀ from PBE, by the DFT code, on the structure that r²SCAN relaxed in the DFT code, with the screening's full dependence on frequency and without spin–orbit coupling or phonons."], "structure": {"origin_choice": 2, "cell": {"a": 9.037}, "sites": [["Sn", "8a", 0.125, 0.125, 0.125], ["Sn", "16d", 0.5, 0.5, 0.5], ["N", "32e", 0.259, 0.259, 0.259]], "relaxed_in": "r²SCAN", "starting_structure": "a calculated one from the Materials Project"}, "values": {"band_gap_by_G₀W₀_from_PBE_in_eV": 1.36, "least_direct_gap_by_G₀W₀_from_PBE_in_eV": 1.36, "excess_of_the_least_direct_gap_over_the_band_gap_by_G₀W₀_from_PBE_in_eV": 0}, "notes_on_the_results": {"notes": ["Band gap by G₀W₀: 1.36 eV, direct, at Γ. Other k-points, in another valley or along a flat band, lie so near an edge in energy that whether the gap is direct is too close to tell. Taken at face value, the valence band is 0.02 eV lower at L than at Γ.", "In PBE, G₀W₀'s two edge states lie 0.53 eV apart. With bare exact exchange in place of PBE's exchange and correlation they would lie 7.5 eV apart, so screening takes back 6.2 eV. The quasiparticles' weights Z are 0.74 at the top and 0.79 at the bottom.", "Convergence: 64 k-points, with the screening and the empty bands cut off at 100 eV, give an unconverged 1.22 eV. Extrapolating the mesh, from 27 and 64 points, changes that by +0.05 eV. Extrapolating the basis, by runs with harder PAW files and cutoffs of up to 260 eV on a coarser mesh, and by a remainder that is fitted to higher cutoffs in small cells, changes it by +0.09 eV. The numerical error is about ±0.07 eV, mostly from the basis.", "Spin–orbit coupling changes r²SCAN's gap by under 0.02 eV."], "on_the_method": {"caveats": ["The numerical error is about ±0.07 eV, mostly from the basis."], "uncertainty_of_the_calculation": {"band gap": "0.07 eV"}}}, "run_times": {"this_calculation": ["G₀W₀@PBE quasiparticle energies with their ground state, 6 runs (14 atoms): from 14 s (4 k-points, 481 bands, 100 eV screening cutoff) to 4.1 min (4 k-points, 1,842 bands, 260 eV screening cutoff) on 4 vCPUs (AMD EPYC), summing to 9.1 min.", "r²SCAN single point with band energies (14 atoms, 5×5×5 k-mesh, bands at 7 k-points): 4 s on 4 vCPUs (AMD EPYC).", "r²SCAN+SOC single point with band energies (14 atoms, 5×5×5 k-mesh, with a search for the band edges over many further k-points): 9 s on 16 vCPUs (Intel Xeon).", "Together these used 39 vCPU-minutes."]}}